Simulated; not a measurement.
{"material": "amorphous SiO₂/largely crystalline HfO₂ with an oxide layer of 50% Lu and 50% Mg", "family": "dipole layers between amorphous silica and largely crystalline hafnia", "design": {"dopant": "Mg", "codopant": "Lu", "share": 50}, "added_cations_1e14_per_cm2": {"Lu": 3.63, "Mg": 3.63}, "method": "Learned potentials made this structure. NEP89 quenched the two films, and PET-MAD relaxed them, and then, with every mass set to 25 u, melted the middle of the stack at 5000 K, held it at 3200 K for 4.5 ps, cooled it to 1400 K in 9 ps and then to 100 K, and relaxed it. r²SCAN at 500 eV (PAW, Γ point, dipole correction) then relaxed it for up to 12 steps, towards 0.12 eV/Å. Atoms tagged 0 stayed where the potentials put them, and those tagged 2 moved as one body. The undoped stacks' and crystalline oxides' values were calculated beforehand in the DFT code, with the same PAW files. A threshold shift is the vacuum step of a blank, which is the same stack with a layer of HfO₂, less this stack's.", "check_against_measurements": "This method missed its check: for six elements, differences between mean shifts were 0.32 V off, where 0.25 was allowed and predicting no change gives 0.44. That supports a large change's direction, and not its size. The other quantities are unchecked. No measured shift was compared for Lu.", "limits": "There is no silicon channel, gate metal or fixed charge, and the layer was put at the interface by hand. The potentials have no explicit long-range electrostatics. PET-MAD's energies favour large dipoles more than r²SCAN's do, so it probably exaggerates differences between layers. The slab's free faces can set its gap. The melt's height is fixed by an assumed volume for each oxide, which the added thickness mostly repeats.", "note": "This is one small glass. Its step scatters from glass to glass by 0.6 to 1.2 V, depending on the layer, so only the mean of many is a prediction. A state's shares are as the DFT code divides it among the atoms, and another division would give other shares.", "zero_of_the_shifts": "The blank only adds HfO₂ to HfO₂, which should shift nothing, yet its vacuum step lies 0.26 ± 0.05 V from that of the stack with no layer, for an unknown cause. So the zero of these shifts is unsure by about that much, and those from the blank were mostly more negative than the measured ones.", "threshold_shift_of_all_cells_V": {"mean": -0.289, "standard_error": 0.077, "cells": 128, "mean_from_the_stack_with_no_layer": -0.025}, "r2SCAN": {"vacuum_step_hafnia_less_silica_eV": -0.594, "slab_gap_eV": 4.404, "highest_filled_state_shares": {"O": 0.93, "Si": 0.0, "Hf": 0.04, "Lu": 0.02, "Mg": 0.0}, "lowest_empty_state_shares": {"O": 0.55, "Si": 0.04, "Hf": 0.35, "Lu": 0.03, "Mg": 0.03}, "threshold_shift_V": -0.322, "largest_force_left_eV_per_angstrom": 0.094, "dopants": {"Lu": {"effective_coordination_number": 5.22, "oxygen_bond_angstrom": 2.208, "share_of_its_oxygens_on_Si": 0.67, "share_of_its_oxygens_on_Hf": 0.43}, "Mg": {"effective_coordination_number": 4.0, "oxygen_bond_angstrom": 2.006, "share_of_its_oxygens_on_Si": 0.71, "share_of_its_oxygens_on_Hf": 0.47}}, "Si_O_Si_bridges": 38, "oxygens_on_one_Si": 20, "O_O_bonds": 0}, "structure_from_the_learned_potentials": {"cell_angstrom": [10.5, 10.5, 29.0], "elements": "O O O O O O O O O O Si O O Si O Si O Si Si Si O O Si O Si Si O O O O O O O O O Si Si Si Si O O O O Si Si Si Si O O O O O O Si O Si Si Si O Si Si O O O Si O O O O O O O O O Hf O O Hf O O O O Hf Hf O Hf Hf O O O O O O O Hf Hf Hf O O O Hf O O O O Hf O O O O O Hf Hf O O O O Hf O O O Hf Hf O O Hf Hf O O O Hf O Hf O O Hf Hf O Hf O Hf O O O Lu O Lu O O Lu Mg O O O Lu Mg O O Mg Mg O O", "tags": "111111010110011001101100110001111110100000001100101011010100010101000000212212122222111121121111122112211112221212222211212122112222211111212211111111111111111111", "positions_angstrom": [[1.83, 9.027, 14.59], [6.046, 0.404, 10.94], [0.406, 8.528, 11.697], [0.807, 0.412, 10.534], [9.985, 5.841, 11.367], [8.22, 2.302, 17.688], [4.453, 9.65, 7.028], [10.316, 7.095, 13.684], [8.537, 1.467, 6.58], [1.951, 2.139, 11.82], [3.463, 6.161, 12.434], [7.376, 3.233, 5.267], [0.946, 4.693, 7.269], [3.352, 8.716, 14.132], [8.619, 9.928, 10.609], [6.876, 3.673, 9.19], [5.668, 2.308, 6.792], [5.772, 9.529, 16.077], [0.871, 2.187, 10.587], [7.638, 4.477, 6.308], [7.614, 4.7, 10.256], [7.066, 2.137, 9.677], [7.037, 1.801, 6.052], [3.736, 7.984, 9.088], [10.214, 6.2, 15.033], [10.054, 10.145, 9.793], [4.227, 7.091, 6.681], [0.634, 2.072, 6.86], [2.06, 8.692, 7.162], [1.901, 6.382, 12.051], [3.756, 4.664, 12.855], [4.428, 6.519, 11.136], [4.404, 9.217, 15.273], [10.346, 7.219, 16.327], [4.879, 1.526, 13.571], [10.15, 5.696, 7.292], [6.282, 1.703, 14.347], [1.544, 3.213, 7.598], [5.978, 0.838, 9.439], [6.539, 0.26, 5.675], [0.088, 8.867, 8.994], [5.784, 6.479, 8.657], [7.687, 3.846, 7.806], [4.573, 2.698, 7.918], [7.494, 8.689, 11.047], [5.001, 7.307, 9.858], [0.469, 8.68, 7.412], [9.09, 5.178, 6.167], [6.007, 8.468, 10.385], [5.279, 3.87, 8.832], [7.216, 9.001, 12.612], [10.352, 9.984, 6.636], [9.862, 2.517, 10.978], [0.397, 6.977, 12.148], [9.738, 0.863, 8.767], [10.349, 1.336, 14.76], [5.798, 6.813, 7.05], [8.818, 5.858, 10.239], [4.536, 1.378, 8.874], [9.944, 0.983, 7.166], [3.575, 8.362, 7.498], [8.189, 7.327, 10.534], [6.461, 5.6, 6.221], [9.855, 0.158, 15.821], [6.073, 9.755, 6.892], [6.991, 8.589, 15.685], [9.519, 5.755, 8.786], [6.605, 8.215, 6.74], [3.15, 3.108, 7.257], [6.627, 10.364, 8.307], [1.504, 2.949, 9.186], [10.481, 7.232, 6.895], [4.716, 1.232, 21.916], [2.803, 5.193, 20.126], [1.214, 7.954, 23.305], [1.211, 9.208, 21.722], [9.998, 10.387, 20.054], [6.463, 5.369, 22.205], [8.236, 10.205, 18.141], [1.216, 6.482, 21.918], [6.462, 3.994, 23.675], [8.21, 9.21, 21.722], [9.964, 5.371, 22.205], [4.716, 2.702, 23.307], [6.604, 5.04, 16.826], [1.204, 3.502, 19.568], [9.913, 0.966, 18.227], [1.483, 7.456, 18.48], [8.213, 6.485, 21.915], [1.392, 4.828, 17.845], [2.998, 9.834, 19.964], [1.217, 3.956, 21.725], [9.059, 4.668, 17.81], [8.134, 7.178, 18.228], [1.373, 3.474, 16.112], [1.111, 9.106, 19.611], [4.843, 9.105, 19.553], [2.966, 1.554, 23.733], [2.963, 3.995, 23.684], [0.893, 5.101, 15.089], [10.036, 6.411, 18.356], [9.959, 1.556, 23.732], [2.966, 6.806, 23.733], [6.627, 5.081, 19.901], [10.01, 0.509, 13.386], [6.637, 1.139, 18.324], [6.48, 3.083, 15.126], [6.463, 9.246, 23.681], [8.214, 1.237, 21.907], [4.714, 6.484, 21.914], [4.439, 7.447, 18.379], [9.961, 0.12, 22.206], [6.255, 6.286, 18.38], [6.462, 6.803, 23.732], [9.964, 6.805, 23.731], [4.72, 9.209, 21.72], [4.711, 3.957, 21.724], [2.963, 0.12, 22.205], [0.846, 2.335, 17.692], [10.014, 5.117, 20.048], [1.213, 1.232, 21.922], [2.931, 6.055, 18.431], [4.715, 7.954, 23.305], [9.922, 2.448, 19.776], [2.964, 9.247, 23.674], [8.214, 2.704, 23.301], [8.342, 3.692, 19.56], [6.728, 2.467, 19.837], [8.214, 3.962, 21.719], [6.468, 1.553, 23.73], [8.213, 7.954, 23.306], [9.962, 3.997, 23.677], [6.466, 0.117, 22.205], [2.791, 2.485, 19.775], [0.814, 10.016, 17.873], [8.144, 3.968, 16.122], [8.168, 8.82, 19.61], [7.46, 1.223, 13.337], [1.214, 2.705, 23.31], [9.934, 7.846, 19.825], [2.965, 5.367, 22.21], [9.959, 9.247, 23.678], [5.462, 9.859, 17.649], [4.481, 4.872, 18.048], [8.18, 9.8, 14.367], [3.494, 9.661, 12.795], [4.685, 3.342, 19.599], [6.404, 7.838, 19.891], [5.145, 2.231, 17.725], [3.161, 2.824, 13.471], [5.013, 3.75, 16.47], [9.697, 2.737, 15.275], [3.749, 7.207, 13.682], [3.253, 3.502, 15.595], [1.359, 10.204, 12.546], [5.3, 10.276, 12.502], [1.428, 1.792, 14.706], [6.382, 10.398, 20.029], [0.666, 9.063, 16.178], [8.23, 1.504, 11.435], [6.429, 0.49, 15.503], [8.794, 5.455, 15.048]]}, "structure_after_r2SCAN": {"cell_angstrom": [10.5, 10.5, 29.0], "elements": "O O O O O O O O O O Si O O Si O Si O Si Si Si O O Si O Si Si O O O O O O O O O Si Si Si Si O O O O Si Si Si Si O O O O O O Si O Si Si Si O Si Si O O O Si O O O O O O O O O Hf O O Hf O O O O Hf Hf O Hf Hf O O O O O O O Hf Hf Hf O O O Hf O O O O Hf O O O O O Hf Hf O O O O Hf O O O Hf Hf O O Hf Hf O O O Hf O Hf O O Hf Hf O Hf O Hf O O O Lu O Lu O O Lu Mg O O O Lu Mg O O Mg Mg O O", "tags": "111111010110011001101100110001111110100000001100101011010100010101000000212212122222111121121111122112211112221212222211212122112222211111212211111111111111111111", "positions_angstrom": [[2.026, 8.822, 14.464], [6.084, 0.38, 10.926], [0.572, 8.366, 11.623], [0.856, 0.358, 10.474], [10.01, 5.754, 11.343], [8.477, 1.967, 17.489], [4.453, 9.65, 7.028], [10.481, 6.934, 13.625], [8.537, 1.467, 6.58], [2.095, 1.997, 11.723], [3.55, 5.93, 12.336], [7.376, 3.233, 5.267], [0.946, 4.693, 7.269], [3.518, 8.449, 13.992], [8.647, 9.886, 10.593], [6.876, 3.673, 9.19], [5.668, 2.308, 6.792], [6.002, 9.219, 15.901], [0.943, 2.125, 10.576], [7.638, 4.477, 6.308], [7.629, 4.668, 10.263], [7.069, 2.132, 9.65], [7.037, 1.801, 6.052], [3.736, 7.984, 9.088], [10.433, 5.919, 14.894], [10.065, 10.143, 9.776], [4.227, 7.091, 6.681], [0.634, 2.072, 6.86], [2.06, 8.692, 7.162], [1.99, 6.145, 11.935], [3.908, 4.425, 12.656], [4.493, 6.423, 11.079], [4.649, 8.941, 15.062], [10.592, 6.891, 16.215], [5.078, 1.235, 13.49], [10.15, 5.696, 7.292], [6.488, 1.427, 14.238], [1.544, 3.213, 7.598], [5.978, 0.838, 9.439], [6.539, 0.26, 5.675], [0.088, 8.867, 8.994], [5.784, 6.479, 8.657], [7.687, 3.846, 7.806], [4.573, 2.698, 7.918], [7.533, 8.633, 10.984], [5.003, 7.292, 9.845], [0.469, 8.68, 7.412], [9.09, 5.178, 6.167], [6.023, 8.452, 10.356], [5.279, 3.87, 8.832], [7.247, 8.875, 12.55], [10.352, 9.984, 6.636], [9.95, 2.466, 11.005], [0.526, 6.826, 12.079], [9.738, 0.863, 8.767], [10.604, 1.058, 14.619], [5.798, 6.813, 7.05], [8.839, 5.809, 10.239], [4.536, 1.378, 8.874], [9.944, 0.983, 7.166], [3.575, 8.362, 7.498], [8.223, 7.285, 10.48], [6.461, 5.6, 6.221], [10.096, -0.105, 15.692], [6.073, 9.755, 6.892], [7.234, 8.298, 15.514], [9.519, 5.755, 8.786], [6.605, 8.215, 6.74], [3.15, 3.108, 7.257], [6.627, 10.364, 8.307], [1.504, 2.949, 9.186], [10.481, 7.232, 6.895], [4.989, 0.844, 21.726], [3.056, 4.852, 19.928], [1.487, 7.565, 23.115], [1.484, 8.819, 21.532], [10.262, 10.033, 19.866], [6.736, 4.981, 22.015], [8.505, 9.866, 17.951], [1.489, 6.094, 21.728], [6.735, 3.606, 23.485], [8.483, 8.821, 21.532], [10.236, 4.982, 22.015], [4.989, 2.314, 23.117], [6.861, 4.761, 16.645], [1.466, 3.153, 19.376], [10.18, 0.628, 18.047], [1.759, 7.108, 18.329], [8.486, 6.096, 21.725], [1.639, 4.499, 17.646], [3.265, 9.484, 19.798], [1.49, 3.568, 21.535], [9.312, 4.334, 17.639], [8.396, 6.84, 18.072], [1.578, 3.203, 15.944], [1.382, 8.766, 19.427], [5.102, 8.756, 19.374], [3.238, 1.166, 23.543], [3.236, 3.607, 23.494], [1.134, 4.838, 14.888], [10.295, 6.076, 18.212], [10.232, 1.167, 23.542], [3.238, 6.417, 23.543], [6.9, 4.72, 19.72], [10.213, 0.251, 13.257], [6.9, 0.796, 18.123], [6.688, 2.816, 14.986], [6.736, 8.857, 23.49], [8.487, 0.849, 21.717], [4.987, 6.096, 21.724], [4.684, 7.105, 18.212], [10.234, -0.269, 22.016], [6.51, 5.957, 18.23], [6.735, 6.415, 23.542], [10.236, 6.417, 23.541], [4.993, 8.82, 21.53], [4.984, 3.569, 21.534], [3.236, -0.269, 22.015], [1.089, 2.018, 17.499], [10.292, 4.754, 19.867], [1.486, 0.844, 21.732], [3.188, 5.703, 18.234], [4.988, 7.565, 23.115], [10.186, 2.095, 19.598], [3.237, 8.858, 23.484], [8.487, 2.315, 23.111], [8.606, 3.327, 19.383], [7.004, 2.096, 19.652], [8.487, 3.573, 21.529], [6.741, 1.164, 23.54], [8.486, 7.566, 23.116], [10.235, 3.609, 23.486], [6.739, -0.271, 22.014], [3.058, 2.148, 19.562], [1.092, 9.692, 17.699], [8.377, 3.667, 15.97], [8.431, 8.477, 19.424], [7.698, 1.028, 13.25], [1.487, 2.317, 23.119], [10.202, 7.509, 19.656], [3.238, 4.979, 22.02], [10.232, 8.858, 23.488], [5.691, 9.524, 17.467], [4.757, 4.54, 17.889], [8.414, 9.569, 14.236], [3.662, 9.336, 12.621], [4.962, 2.992, 19.408], [6.661, 7.491, 19.715], [5.421, 1.907, 17.528], [3.384, 2.577, 13.348], [5.246, 3.459, 16.3], [9.995, 2.476, 15.127], [3.83, 6.903, 13.633], [3.466, 3.246, 15.435], [1.578, 10.045, 12.407], [5.444, 9.999, 12.418], [1.691, 1.46, 14.523], [6.647, 10.037, 19.83], [0.879, 8.751, 16.027], [8.298, 1.483, 11.395], [6.659, 0.198, 15.368], [9.035, 5.135, 14.874]]}, "run_times": ["melt and quench of 2 cells with the learned potential PET-MAD, 64 runs (162 atoms): 2,270 to 4,951 s each on 4 vCPUs (AMD EPYC, Intel Xeon).", "r²SCAN relaxation, 128 runs (162 atoms): 87 to 965 s each on 16 vCPUs (AMD EPYC, Intel Xeon).", "HSE06 single point, 4 runs (162 atoms): 624 to 1,263 s each on 16 vCPUs (AMD EPYC, Intel Xeon)."]}